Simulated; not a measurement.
{"formula": "BaAsN", "space_group": "C2/m", "property": "band gap", "method": {"name": "HSE06, without phonons or spin–orbit coupling", "program": "dft", "known_error": "In our tests HSE06 closed several narrow gaps, of up to 0.3 eV, and an optical one of 0.75 eV. A zero can also be false where the real crystal has a lower symmetry."}, "notes": ["The calculation keeps the crystal's symmetry, so it could miss a gap that needs orbitals or charges to order, or atoms to pair."], "structure": {"cell": {"a": 9.622, "b": 7.631, "c": 4.899, "beta": 118.39}, "sites": [["Ba", "4i", 0.2354, 0, 0.7226], ["As", "4g", 0, 0.1599, 0], ["N", "4i", 0.4541, 0, 0.3751]], "relaxed_in": "r²SCAN+rVV10", "starting_structure": "a calculated one from the Alexandria database"}, "values": {"band_gap_eV": 0.0}, "ground_state": {"method": "r²SCAN+rVV10", "program": "dft", "energy_above_hull_meV_per_atom": 50, "band_gap_eV": 0.0, "magnetic_order": "none"}, "run_times": {"this_property": ["HSE06 single point with band energies (6 atoms, 126 k-points, bands at 11 k-points): 20 s on 16 vCPUs (Intel Xeon)."]}}